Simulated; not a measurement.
{"formula": "NaLiTe", "space_group": "Pnma", "property": "lattice thermal conductivity", "of": {"temperature_K": 600}, "method": {"name": "the phonons' Boltzmann equation with three-phonon, four-phonon and isotope scattering, and wave-like tunnelling between branches, on forces from r²SCAN+rVV10", "program": "The DFT code, phono3py 4.13 and FourPhonon 1.3, with our own scripts for the force constants", "known_error": "In our tests near 300 K, some in PBEsol, crystals that were too anharmonic for this method or had imaginary modes came out at 0.3 to 4 times the measured value."}, "notes": ["Wavevectors q are in the reciprocal axes of the conventional cell.", "The values leave out spin–orbit coupling.", "The remaining notes are on the crystal's structure and ground state.", "The gap in r²SCAN+rVV10 is typically 20 to 30% too narrow, by our tests.", "With spin–orbit coupling a gap in r²SCAN+rVV10 is usually too narrow, so it needn't be nearer the real one than the gap without."], "caution": "Some of these results are doubtful; see the notes after them.", "structure": {"cell": {"a": 7.641, "b": 4.565, "c": 8.29}, "sites": [["Na", "4c", 0.0151, 0.25, 0.1855], ["Li", "4c", 0.1428, 0.25, 0.5711], ["Te", "4c", 0.2738, 0.25, 0.8921]], "relaxed_in": "r²SCAN+rVV10", "starting_structure": "a measured one from the Crystallography Open Database"}, "values": {"conductivity_W_per_m_K": null}, "ground_state": {"method": "r²SCAN+rVV10", "program": "dft", "energy_above_hull_meV_per_atom": 0, "magnetic_order": "none"}, "notes_on_the_results": {"notes": ["The conductivity isn't settled, since in displacements as large as thermal motion's at 600 K the cubic forces are 35.7% of the harmonic ones, and we trust force constants of the lattice at rest only up to 30%. The fitted force constants give no imaginary phonon.", "Its phonons' widths are on average 8.2% of their frequencies, where we trust this perturbation theory only up to 8%. Without four-phonon scattering, whose calculated rates are unsure once they are so high, the mean width would be 3.0%. The solution itself came to 1.15 W/(m K), as a mean over directions. That and the figures below may be far off, and count as no values. In our tests, crystals that were too anharmonic mostly came out at 0.4 to 0.9 times their measured conductivities, but CuI at 4 times. The force constants were fitted to the forces in 118 randomly displaced supercells, with Born charges found by perturbation theory with r²SCAN.", "By direction, the solution came to 1.14 W/(m K) along a, 1.19 along b and 1.12 along c.", "The heat capacity is 1.69 MJ/(m³ K). In displacements as large as classical thermal motion's, the cubic forces are 36% of the harmonic ones. The strongest bonds set that figure, which says little of a loosely held atom. Over all the modes, most of which carry little heat, the phonons' widths are on average 8.2% of their frequencies, and would be 3.0% without four-phonon scattering. Four-phonon collisions make 19% of the scattering of those that carry the heat.", "Half of the heat is carried by phonons below 42 cm⁻¹, and nine tenths below 83, in a spectrum that reaches 347 and whose widest gap runs from 171 to 252. Half is carried by free paths of over 8.8 nm, in modes that hold 1.3% of the heat capacity. Half is carried by phonons that are faster than 1.9 km/s, and half by those that live longer than 4.8 ps. These medians follow whichever modes still carry the heat, so more scattering can raise them.", "By frequency, 19% of the heat is carried below 20 cm⁻¹, and from there, in steps of 10 cm⁻¹, the shares are 17, 12, 14, 10, 7, 8, 7 and 4%, with 3% above 100. By branch, counted from the lowest at each wavevector, the first 6 carry 26, 18, 27, 5, 4 and 4%, and the other 30 together 16%.", "These are the 8 modes with the largest shares of the heat on this mesh of 637 wavevectors, each with its number of equivalent wavevectors, its frequency, speed and lifetime, and their joint share: branch 3 at q = (0, 0, 1/7), ×2, 19 cm⁻¹, 3.3 km/s, 54 ps, 4.7%; branch 3 at q = (1/7, 0, 0), ×2, 23 cm⁻¹, 3.6 km/s, 38 ps, 4.4%; branch 1 at q = (1/7, 0, 1/7), ×4, 18 cm⁻¹, 2.1 km/s, 52 ps, 3.2%; branch 1 at q = (1/7, 1/13, 0), ×4, 19 cm⁻¹, 2.2 km/s, 48 ps, 3.2%; branch 3 at q = (0, 1/13, 0), ×2, 21 cm⁻¹, 3.7 km/s, 24 ps, 2.6%; branch 1 at q = (0, 1/13, 1/7), ×4, 15 cm⁻¹, 1.9 km/s, 37 ps, 1.8%; branch 3 at q = (1/7, 0, 1/7), ×4, 30 cm⁻¹, 3.4 km/s, 10 ps, 1.7%; branch 3 at q = (1/7, 1/13, 1/7), ×8, 37 cm⁻¹, 3.5 km/s, 5.0 ps, 1.5%. The modes nearest Γ also stand for the longer waves that the mesh misses, so their shares, and those of the lowest frequencies, depend on the mesh. The four-phonon rates are sampled at random, so the lifetime and share of a mode that is scattered mostly that way can be far off.", "It would be 25% higher without four-phonon scattering, 1% higher with one isotope of each element, and the same by relaxation times, which treat every collision as resisting the flow. Tunnelling between modes gives 13% of it, or 0.15 W/(m K), which is left out of the shares of the heat above. Our own correction for the longest sound waves, which phono3py's mesh samples poorly, gives 11% of the conductivity. In grains of 100 nm, whose walls scatter every phonon, it is 0.95 W/(m K), or 83% as much. That includes 0.15 W/(m K) of tunnelling, which was calculated again with the walls' scattering added to the modes' widths. Of the heat in those grains, tunnelling aside, half is carried below 48 cm⁻¹ and nine tenths below 85, and the lowest three branches carry 65%. With tunnelling, the conductivity within such a grain is 0.90 W/(m K) along a, 1.03 along b and 0.91 along c. Tunnelling isn't calculated again for the mean values without four-phonon scattering and with one isotope of each element, but is held at 0.15 W/(m K).", "By the fitted force constants, the lowest optical mode at Γ is 56 cm⁻¹, moving the atoms mostly along c, with 90% of its kinetic energy on Te; and the lowest mode of the waves that double the cell, at q = (1/2, 0, 0), is 40 cm⁻¹, moving the atoms mostly along c, with 83% of its kinetic energy on Te and 14% on Na. Under 40 cm⁻¹ the fit can be off by tens of cm⁻¹, and can hide a weak instability. A mode can be low because its atoms are heavy, so these shares needn't show which atom is held most loosely.", "At 600 K its phonons are strongly damped. Heat then also shifts their frequencies, which is left out, and can change the value by a third or more.", "A separate calculation of its harmonic spectrum, by frozen waves, found no imaginary mode at its own wavevectors."]}, "run_times": {"this_property": ["Drawing of randomly displaced supercells: 2 s on 4 vCPUs (AMD EPYC).", "r²SCAN+rVV10 single point, 122 runs: from 6 s (36 atoms, 8 k-points) to 21 s (48 atoms, 18 k-points) on 16 vCPUs (AMD EPYC), summing to 22 min.", "r²SCAN DFPT permittivity and Born charges with their ground state (12 atoms, 45 k-points, further k-points of its own for the field's response): 22 s on 16 vCPUs (AMD EPYC).", "phono3py and FourPhonon, phonon Boltzmann transport with three-phonon scattering and randomly sampled four-phonon processes, after a fit of force constants to given forces (12 atoms, 637 three-phonon q-points): 2.2 min on 16 vCPUs (Intel Xeon).", "Together these used 6.5 vCPU-hours."]}}